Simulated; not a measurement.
{"formula": "BaPd6In4", "space_group": "P-6m2", "property": "electric field gradients and quadrupole couplings", "method": {"name": "r²SCAN", "program": "our DFT code", "known_error": "In our tests on 74 crystals, 83 quadrupole couplings of various elements lay typically 10% from the measured ones, and within 25% four times in five, though small ones can be far off."}, "notes": ["The gradients are for atoms at rest. Vzz is the tensor's principal value of largest size. A coupling is the size of eQVzz/h, for the isotope's tabulated quadrupole moment Q (Stone, IAEA, INDC(NDS)-0833, 2021). A site's number counts its element's sites in the structure's order.", "Spin–orbit coupling is left out, which can move the gradients at and beside In. In our tests it moved some heavy elements' by next to nothing, and Bi's in Bi₂Se₃ by over half."], "caution": "Some of these results are doubtful; see the notes after them.", "structure": {"cell": {"a": 7.733, "c": 4.269}, "sites": [["Ba", "1a", 0, 0, 0], ["Pd", "3j", 0.5351, 0.4649, 0], ["Pd", "3k", 0.2064, 0.7936, 0.5], ["In", "1c", "1/3", "2/3", 0], ["In", "3k", 0.7995, 0.2005, 0.5]], "relaxed_in": "r²SCAN", "starting_structure": "a calculated one from the Alexandria database"}, "values": {"sites": {"Ba": {"Vzz_1e21_V_per_m2": -2.82, "asymmetry": 0.0, "isotope": "137Ba", "quadrupole_coupling_size_MHz": 16.1, "highest_NQR_line_MHz": 8.04}, "Pd1": {"Vzz_1e21_V_per_m2": -2.0, "asymmetry": 0.55, "isotope": "105Pd", "quadrupole_coupling_size_MHz": 31.9, "highest_NQR_line_MHz": 9.08}, "Pd2": {"Vzz_1e21_V_per_m2": 4.29, "asymmetry": 0.39, "isotope": "105Pd", "quadrupole_coupling_size_MHz": 68.4, "highest_NQR_line_MHz": 20.0}, "In1": {"Vzz_1e21_V_per_m2": -2.18, "asymmetry": 0.0, "Vzz_axis": "along c", "isotope": "115In", "quadrupole_coupling_size_MHz": 40.6, "highest_NQR_line_MHz": 6.77}, "In2": {"Vzz_1e21_V_per_m2": -6.5, "asymmetry": 0.9, "Vzz_axis": "at right angles to c", "isotope": "115In", "quadrupole_coupling_size_MHz": 121, "highest_NQR_line_MHz": 18.8}}}, "ground_state": {"method": "r²SCAN", "program": "our DFT code", "energy_above_hull_meV_per_atom": 76, "magnetic_order": "none"}, "repeats": [{"of": "a calculation of field gradients", "report": ["Electric field gradients at In, by VASP in r²SCAN, for the crystal at rest. Vzz is the tensor's principal value of largest size, in 10²¹ V/m², and η its asymmetry. C_Q is the size of eQVzz/h, for ¹¹⁵In, which has spin 9/2 and Q = +772 mb. Every atom is held where it was in our DFT code's calculation of the field gradients.", "In1: Vzz = −2.09 along c and η = 0, so ¹¹⁵In has C_Q = 39.1 MHz and its highest NQR line at 6.51 MHz.", "In2: Vzz = −5.58 at right angles to c and η = 0.83, so ¹¹⁵In has C_Q = 104 MHz and its highest NQR line at 16.4 MHz.", "Of these sites In2 counts, since its gradient is the largest.", "Vzz at other sites: Ba −2.71, Pd1 −2.09, Pd2 +4.44.", "Spin–orbit coupling is left out, which can move the gradients at and beside In.", "In our tests in r²SCAN, gradients of over 10²¹ V/m² differed between the two codes by 2.5% in the median, and by 14% or more at one site in ten.", "The number of sites follows from the structure, which the repeat holds, so it isn't checked."]}], "notes_on_the_results": {"notes": ["By Löwdin's projections, In1's p orbital along the axis of Vzz holds 0.69 electrons, and the two across it 0.68 each on average; In2's p orbital along the axis of Vzz holds 0.72 electrons, and the two across it 0.66 each on average. These counts move charge from anions to cations, so they compare only between sites with like neighbours, and to about 0.03 electron. In our tests an imbalance of under 0.2 electron followed the gradient poorly.", "The gradient at Pd1 and Pd2 is what is left of large parts that cancel. In our repeats of gradients over 0.3 × 10²¹ V/m² that passed our other checks, our DFT code's and VASP's sizes differed by over a quarter at 3 of 36 sites of Pd and 12 of 55 of Pt.", "At Ba, Pd1 and Pd2, a coarser mesh of k-points may change the gradient by up to a quarter, or by 0.04 × 10²¹ V/m² where it is small.", "Where the asymmetry is near 1, Vzz's sign and axis say little."]}, "run_times": {"this_property": ["Our DFT code, r²SCAN single point with electric field gradients (11 atoms, 1,215 k-points): 15 s on 16 vCPUs (AMD EPYC).", "Our DFT code, r²SCAN single point with electric field gradients (11 atoms, 588 k-points): 38 s on 4 vCPUs (Intel Xeon).", "Our DFT code, r²SCAN single point (11 atoms, 588 k-points): 44 s on 4 vCPUs (Intel Xeon).", "Together these used 9.5 vCPU-minutes."]}}